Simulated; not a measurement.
{"formula": "Ca7VN6", "space_group": "Pbcn", "property": "magnetic ground state among collinear orders", "method": {"name": "r²SCAN", "program": "dft", "known_error": "On insulators without a U in our tests, it told rightly whether a magnet has a net moment or is an antiferromagnet in 124 of 135, missed measured ordered moments by 0.4 μB on average, and gave an order to 9 of 22 that really have none. Its competing phases and elements may have used any of our builds. Put on one zero, their energies agreed within 0.13 meV per atom in nine of ten, but about one magnetic run in fifty ended in another state."}, "notes": ["The moments are spins alone, and a site's is that within a sphere whose radius is about 0.4 of its atom's shortest bond.", "A label such as Ca1 counts that element's sites, in the structure's order."], "caution": "Some of these results are doubtful; see the notes after them.", "structure": {"cell": {"a": 11.002, "b": 6.276, "c": 12.868}, "sites": [["Ca", "4c", 0, 0.0546, 0.25], ["Ca", "8d", 0.0356, 0.2306, 0.5217], ["Ca", "8d", 0.2106, 0.3893, 0.1199], ["Ca", "8d", 0.2332, 0.3404, 0.872], ["V", "4c", 0, 0.5563, 0.25], ["N", "8d", 0.0589, 0.3895, 0.3545], ["N", "8d", 0.1233, 0.2735, 0.7027], ["N", "8d", 0.1636, 0.0859, 0.9952]], "relaxed_in": "r²SCAN", "starting_structure": "a calculated one from the Materials Project"}, "values": {"magnetic_order": "antiferromagnetic", "kind_of_order_is_decided_in_this_method": true, "net_moment_μB_per_formula_unit": 0.0, "site_moments_μB": {"Ca1": [0.08, -0.08], "V": [0.16, -0.16, 0.1, -0.1]}, "list_of_orders": [{"order": "the ground state's order (spins opposed in all of the V–V pairs at 6.28 Å, half at 6.33 Å and none at 6.47 Å)", "energy_meV_per_magnetic_atom": -17.5}, {"order": "spins opposed in all of the V–V pairs at 6.28 Å, half at 6.33 Å and half at 6.47 Å", "energy_meV_per_magnetic_atom": -13.1}, {"order": "spins opposed in none of the V–V pairs at 6.28 Å, none at 6.33 Å and all at 6.47 Å", "energy_meV_per_magnetic_atom": -11.8}, {"order": "spins opposed in all of the V–V pairs at 6.28 Å, half at 6.33 Å and all at 6.47 Å", "energy_meV_per_magnetic_atom": -8.5}, {"order": "parallel spins", "energy_meV_per_magnetic_atom": 0}]}, "ground_state": {"method": "r²SCAN", "program": "dft", "energy_above_hull_meV_per_atom": 83}, "notes_on_the_results": {"notes": ["By their coarse meshes of k-points, the list's energies can be several meV off.", "Spins are opposed in all of the V–V pairs at 6.28 Å and in half at 6.33 Å. The spins form (210) layers 2.1 Å apart, two up and two down.", "This is the lowest state found from 13 collinear starts. The list's distances and energies, per V, are from rougher runs with fewer k-points, on the structure relaxed from parallel spins. With the full k-points, and relaxed only where that promised a gain, this state lies 17.5 meV per V below parallel spins. Relaxing this order promised next to no gain, so its structure is the one to which the parallel start relaxed. The list leaves out further states, from −7.7 up.", "In r²SCAN, a gap as narrow as this crystal's is often half the real one, or less."]}}